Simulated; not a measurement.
{"formula": "Gd3YO6", "space_group": "R-3", "property": "surface energy and band edges", "of": {"face": "(1 4 -5 0)", "termination": "O (out of GdO), with O at 1.10 Å, Gd (out of GdO) at 1.19 Å and Gd4Y2O8 at 1.51 Å beneath it as cut"}, "method": {"name": "r²SCAN on a slab, with HSE06 for the band edges that are marked so", "program": "dft", "known_error": "Magnets with a gap are untested, and on ten faces of other crystals ionisation energies were on average 0.8 eV too low in r²SCAN and 0.4 eV off in HSE06, and up to 1.7 and 1.1 too low."}, "notes": ["The slab was started in the crystal's magnetic order, and no other was tried at the face.", "The band edges are the crystal's own, and leave out the face's states in the gap.", "The moments are sizes, for each element's outermost atoms, however deep those lie. Each is within a sphere whose radius is about 0.4 of its atom's shortest bond, so a change in that bond at the face changes the value by that alone.", "The cut isn't flat, but goes round some atoms.", "The cut breaks 13.0 Gd–O (2.29 to 2.40 Å) and 3.5 Y–O (2.24 to 2.27 Å) bonds per nm², for the two new faces together.", "The slab's atoms weren't shaken in DFT, so any distortion that orders the orbitals at the face may have been missed. In our tests with a U on six faces whose ions have a choice of orbitals, shaking lowered two surface energies, by 12 and 23%.", "The slab is bare and stoichiometric. A learned potential (PET-OMat, with Tb for Gd) chose its cut and starting positions, from which r²SCAN relaxed it, with its middle held. A reconstruction may have been missed.", "The remaining notes are on the crystal's structure and ground state.", "The gap in r²SCAN is typically 20 to 30% too narrow, by our tests.", "r²SCAN can choose the wrong magnetic order, or give one to a crystal that really has none."], "caution": "Some of these results are doubtful; see the notes after them.", "values": {"surface_energy_J_per_m2": 1.39, "ionisation_energy_eV": 5.41, "electron_affinity_eV": 1.06, "ionisation_energy_hse06_eV": 6.12, "electron_affinity_hse06_eV": 0.61, "gap_at_face_eV": 3.23, "filled_surface_states_above_valence_top_eV": 0.56, "empty_surface_states_below_conduction_bottom_eV": 0.56, "tensile_surface_stress_averaged_over_directions_N_per_m": 0.8, "outer_atoms_move_out_from_slab_middle_A": {"O": -0.06}, "moment_within_spheres_of_topmost_atoms_μB": {"Gd": 6.74}, "their_moment_within_spheres_in_the_crystal_μB": {"Gd": 6.84}}, "structure": {"cell": {"a": 9.727, "c": 11.405}, "sites": [["Gd", "18f", 0.0386, 0.2658, 0.2096], ["Y", "3a", 0, 0, 0], ["Y", "3b", 0, 0, 0.5], ["O", "18f", 0.0279, 0.1868, 0.8719], ["O", "18f", 0.0269, 0.2168, 0.4036]], "relaxed_in": "r²SCAN", "starting_structure": "a calculated one from the Materials Project", "slab": {"atoms": 180, "thickness_A": 16.5, "surface_cell": {"a": 11.41, "b": 15.34, "gamma": 75.6}}}, "ground_state": {"method": "r²SCAN", "program": "dft", "energy_above_hull_meV_per_atom": 15, "magnetic_order": "antiferromagnetic"}, "notes_on_the_results": {"notes": ["Relaxing moves O atoms by up to 1.0 Å, so the values are of a face that has rearranged, and may no longer end as it was cut."]}, "run_times": {"this_property": ["The learned potential PET-OMat, first guess at the structure, which DFT may not use (20 atoms): 9 s on 4 vCPUs (AMD EPYC).", "The learned potential PET-OMat, screening and relaxations of candidate slabs, 7 runs: from 12 s (at most 96 atoms) to 3.2 min (at most 96 atoms, 12 faces) on 16 vCPUs, summing to 13 min.", "r²SCAN relaxation in a fixed cell, 2 runs (spin-polarised, cell with vacuum, 7 steps): 4.1 min (100 atoms, 3 k-points) and 8.5 min (120 atoms, 4 k-points) on 16 vCPUs (AMD EPYC).", "r²SCAN single point, 2 runs (spin-polarised, cell with vacuum): 83 s (100 atoms, 3 k-points) and 3.5 min (120 atoms, 4 k-points) on 16 vCPUs (AMD EPYC).", "r²SCAN single point, 2 runs (20 atoms, spin-polarised): 37 s (36 k-points) and 73 s (56 k-points) on 4 vCPUs.", "r²SCAN relaxation in a fixed cell, 3 runs (spin-polarised, cell with vacuum): from 2.3 min (80 atoms, 4 k-points, 5 steps) to 8.8 min (160 atoms, 3 k-points, 7 steps) on 16 vCPUs (AMD EPYC), summing to 15 min.", "r²SCAN relaxation in a fixed cell (180 atoms, 4 k-points, spin-polarised, cell with vacuum, 5 steps): 5.7 min on 32 vCPUs (AMD EPYC).", "r²SCAN single point, 12 runs (spin-polarised): from 50 s (40 atoms, 36 k-points) to 11 min (120 atoms, 9 k-points, cell with vacuum) on 16 vCPUs (AMD EPYC), summing to 53 min.", "r²SCAN single point (20 atoms, 36 k-points, spin-polarised): 46 s on 4 vCPUs (AMD EPYC).", "r²SCAN single point with band energies, 3 runs (spin-polarised, cell with vacuum): from 10 min (120 atoms, 9 k-points, bands at 14 k-points) to 21 min (180 atoms, 4 k-points, bands at 14 k-points) on 16 vCPUs (AMD EPYC), summing to 44 min.", "r²SCAN single point with band energies (20 atoms, 3×3×3 k-mesh, bands at 1 k-point, spin-polarised): 23 s on 4 vCPUs (AMD EPYC).", "HSE06 single point with band energies (20 atoms, 3×3×3 k-mesh, bands at 1 k-point, spin-polarised): 65 s on 16 vCPUs (AMD EPYC).", "HSE06 single point, 3 runs (spin-polarised, cell with vacuum): from 7.0 min (100 atoms, 2 k-points) to 13 min (120 atoms, 2 k-points) on 16 vCPUs (AMD EPYC), summing to 29 min.", "Together these used 49 vCPU-hours.", "These runs were for 4 cuts of its faces together."]}}